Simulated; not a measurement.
{"formula": "Sr2InTeS5", "space_group": "Cmc2_1", "property": "lattice thermal conductivity", "of": {"temperature_K": 300}, "method": {"name": "harmonic phonons by finite displacements in r²SCAN+rVV10", "program": "Our DFT code for the forces and phonopy 4.13 for the interpolation, with our own scripts for the force constants and sums", "known_error": "In our tests of r²SCAN, 11 of 136 crystals with a measured structure had an imaginary mode, and in 7 crystals whose lowest mode was at 20i to 73i cm⁻¹, VASP's lay within 9 cm⁻¹ of it."}, "notes": ["The electrons are smeared by 0.15 eV, which weakens any anomaly that comes from the Fermi surface.", "In a metal an imaginary mode can depend on the functional: in our test on a compound without moments, one of about 70i cm⁻¹ in r²SCAN was a real 75 in PBEsol.", "The k-points can move a metal's low modes far: in our tests a denser mesh raised one by half in one metal, and made a large imaginary one real in another.", "Wavevectors q are in the reciprocal axes of the conventional cell.", "The values leave out spin–orbit coupling."], "caution": "Some of these results are doubtful; see the notes after them.", "values": {"conductivity_W_per_m_K": null}, "structure": {"cell": {"a": 4.253, "b": 17.286, "c": 12.256}, "sites": [["Sr", "4a", 0, 0.1048, 0], ["Sr", "4a", 0, 0.1351, 0.3748], ["In", "4a", 0, 0.4385, 0.2505], ["Te", "4a", 0, 0.2206, 0.6518], ["S", "4a", 0, 0.0449, 0.6414], ["S", "4a", 0, 0.2813, 0.0424], ["S", "4a", 0, 0.3146, 0.3525], ["S", "4a", 0, 0.3593, 0.6847], ["S", "4a", 0, 0.4839, 0.9172]], "relaxed_in": "r²SCAN+rVV10", "starting_structure": "a calculated one from the Alexandria database"}, "ground_state": {"method": "r²SCAN+rVV10", "program": "our DFT code", "energy_above_hull_meV_per_atom": 81, "magnetic_order": "none"}, "notes_on_the_results": {"notes": ["No conductivity was calculated, since the Boltzmann equation needs every phonon to be real.", "The imaginary modes weren't calculated again with more k-points, although too few can make one where the bands are steep.", "There are imaginary modes at 6 of the 6 wavevectors that were calculated. The lowest calculated mode is 102i cm⁻¹ at q = (1/2, 1/2, 0). It has 70% of its kinetic energy on Te and 29% on S. S moves furthest. So the crystal, as calculated, would distort at 0 K, unless zero-point motion prevents it. Heat can make such a structure stable, which harmonic phonons can't show."]}, "run_times": {"this_property": ["Our DFT code, r²SCAN+rVV10 single point, 145 runs: from 14 s (18 atoms, 128 k-points) to 2.9 min (36 atoms, 64 k-points) on 16 vCPUs, summing to 3.2 h.", "phonopy, phonon spectrum and thermal properties from given force constants (18 atoms): 2 s on 4 vCPUs (AMD EPYC).", "phonopy, phonon density of states from given force constants (18 atoms): 2 s on 4 vCPUs (AMD EPYC).", "Together these used 51 vCPU-hours."]}}